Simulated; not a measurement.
{"formula": "Sr2Pd3AgZn4", "space_group": "P-4m2", "property": "electric field gradients and quadrupole couplings", "method": {"name": "r²SCAN", "program": "our DFT code", "known_error": "In our tests on 74 crystals, 83 quadrupole couplings of various elements lay typically 10% from the measured ones, and within 25% four times in five, though small ones can be far off."}, "notes": ["The gradients are for atoms at rest. Vzz is the tensor's principal value of largest size. A coupling is the size of eQVzz/h, for the isotope's tabulated quadrupole moment Q (Stone, IAEA, INDC(NDS)-0833, 2021). A site's number counts its element's sites in the structure's order."], "caution": "Some of these results are doubtful; see the notes after them.", "structure": {"cell": {"a": 4.428, "c": 10.264}, "sites": [["Sr", "2g", 0, 0.5, 0.2518], ["Pd", "1a", 0, 0, 0], ["Pd", "2g", 0, 0.5, 0.6225], ["Ag", "1b", 0.5, 0.5, 0], ["Zn", "1c", 0.5, 0.5, 0.5], ["Zn", "1d", 0, 0, 0.5], ["Zn", "2g", 0, 0.5, 0.8685]], "relaxed_in": "r²SCAN", "starting_structure": "a calculated one from the Alexandria database"}, "values": {"sites": {"Sr": {"Vzz_1e21_V_per_m2": -0.53, "asymmetry": 0.93, "isotope": "87Sr", "quadrupole_coupling_size_MHz": 3.94, "highest_NQR_line_MHz": 0.608}, "Pd1": {"Vzz_1e21_V_per_m2": 4.91, "asymmetry": 0.0, "isotope": "105Pd", "quadrupole_coupling_size_MHz": 78.3, "highest_NQR_line_MHz": 23.5}, "Pd2": {"Vzz_1e21_V_per_m2": -4.59, "asymmetry": 0.1, "isotope": "105Pd", "quadrupole_coupling_size_MHz": 73.2, "highest_NQR_line_MHz": 21.9}, "Ag": {"Vzz_1e21_V_per_m2": 9.01, "asymmetry": 0.0}, "Zn1": {"Vzz_1e21_V_per_m2": 2.57, "asymmetry": 0.0, "Vzz_axis": "along c", "isotope": "67Zn", "quadrupole_coupling_size_MHz": 7.59, "highest_NQR_line_MHz": 2.28}, "Zn2": {"Vzz_1e21_V_per_m2": 2.84, "asymmetry": 0.0, "Vzz_axis": "along c", "isotope": "67Zn", "quadrupole_coupling_size_MHz": 8.38, "highest_NQR_line_MHz": 2.51}, "Zn3": {"Vzz_1e21_V_per_m2": -4.09, "asymmetry": 0.66, "Vzz_axis": "along c (towards a neighbouring Pd)", "isotope": "67Zn", "quadrupole_coupling_size_MHz": 12.1, "highest_NQR_line_MHz": 3.38}}}, "ground_state": {"method": "r²SCAN", "program": "our DFT code", "energy_above_hull_meV_per_atom": 36, "magnetic_order": "none"}, "notes_on_the_results": {"notes": ["The gradient at Pd1 and Pd2 is what is left of large parts that cancel. In our repeats of gradients over 0.3 × 10²¹ V/m² that passed our other checks, our DFT code's and VASP's sizes differed by over a quarter at 3 of 36 sites of Pd and 12 of 55 of Pt.", "At Sr, Pd1, Pd2 and Ag, a coarser mesh of k-points may change the gradient by up to a quarter, or by 0.04 × 10²¹ V/m² where it is small.", "Where the asymmetry is near 1, Vzz's sign and axis say little."]}, "run_times": {"this_property": ["Our DFT code, r²SCAN single point with electric field gradients, 2 runs (10 atoms): 25 s (968 k-points) and 30 s (1,960 k-points) on 16 vCPUs (AMD EPYC)."]}}